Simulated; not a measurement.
{"material": "amorphous SiO₂/largely crystalline HfO₂ with an oxide layer of 50% In and 50% Sn", "family": "dipole layers between amorphous silica and largely crystalline hafnia", "design": {"dopant": "Sn", "codopant": "In", "share": 50}, "added_cations_1e14_per_cm2": {"In": 3.63, "Sn": 3.63}, "method": "Learned potentials made this structure. NEP89 quenched the two films, and PET-MAD relaxed them, and then, with every mass set to 25 u, melted the middle of the stack at 5000 K, held it at 3200 K for 4.5 ps, cooled it to 1400 K in 9 ps and then to 100 K, and relaxed it. r²SCAN at 500 eV (PAW, Γ point, dipole correction) then relaxed it for up to 12 steps, towards 0.12 eV/Å. Atoms tagged 0 stayed where the potentials put them, and those tagged 2 moved as one body. The undoped stacks' and crystalline oxides' values were calculated beforehand in the DFT code, with the same PAW files. A threshold shift is the vacuum step of a blank, which is the same stack with a layer of HfO₂, less this stack's.", "check_against_measurements": "This method missed its check: for six elements, differences between mean shifts were 0.32 V off, where 0.25 was allowed and predicting no change gives 0.44. That supports a large change's direction, and not its size. The other quantities are unchecked. No measured shift was compared for In. No measured shift was compared for Sn.", "limits": "There is no silicon channel, gate metal or fixed charge, and the layer was put at the interface by hand. The potentials have no explicit long-range electrostatics. PET-MAD's energies favour large dipoles more than r²SCAN's do, so it probably exaggerates differences between layers. The slab's free faces can set its gap. The melt's height is fixed by an assumed volume for each oxide, which the added thickness mostly repeats.", "note": "This is one small glass. Its step scatters from glass to glass by 0.6 to 1.2 V, depending on the layer, so only the mean of many is a prediction. A state's shares are as the DFT code divides it among the atoms, and another division would give other shares.", "zero_of_the_shifts": "The blank only adds HfO₂ to HfO₂, which should shift nothing, yet its vacuum step lies 0.26 ± 0.05 V from that of the stack with no layer, for an unknown cause. So the zero of these shifts is unsure by about that much, and those from the blank were mostly more negative than the measured ones. This layer's mean shift is negative from the blank and positive from the stack with no layer, so the calculation doesn't show which way it moves a threshold.", "threshold_shift_of_all_cells_V": {"mean": -0.106, "standard_error": 0.069, "cells": 125, "mean_from_the_stack_with_no_layer": 0.149}, "r2SCAN": {"vacuum_step_hafnia_less_silica_eV": -1.779, "slab_gap_eV": 2.351, "highest_filled_state_shares": {"Si": 0.03, "O": 0.56, "Hf": 0.0, "In": 0.0, "Sn": 0.41}, "lowest_empty_state_shares": {"Si": 0.03, "O": 0.57, "Hf": 0.05, "In": 0.13, "Sn": 0.21}, "threshold_shift_V": -0.053, "largest_force_left_eV_per_angstrom": 0.069, "dopants": {"In": {"effective_coordination_number": 5.09, "oxygen_bond_angstrom": 2.145, "share_of_its_oxygens_on_Si": 0.29, "share_of_its_oxygens_on_Hf": 0.76}, "Sn": {"effective_coordination_number": 4.3, "oxygen_bond_angstrom": 2.068, "share_of_its_oxygens_on_Si": 0.38, "share_of_its_oxygens_on_Hf": 0.56}}, "Si_O_Si_bridges": 40, "oxygens_on_one_Si": 16, "O_O_bonds": 1}, "structure_from_the_learned_potentials": {"cell_angstrom": [10.5, 10.5, 29.0], "elements": "Si O O O O Si O Si O O O O O O O O Si O O O O Si Si O Si Si Si Si O O O O O O O O O Si O O O Si Si O O O Si O Si Si Si Si O O Si O O O O O O O Si Si O O Si Si O Si O O Hf O O O Hf O O Hf O Hf Hf Hf O O O Hf Hf Hf O O O O O O O O O O O Hf O Hf Hf O O O Hf Hf O Hf O Hf O O O O O Hf Hf O O O O O Hf O O O O Hf Hf O Hf O O O O O O O Hf Hf O O O In O O O O O O O O O Sn O Sn O In In In Sn Sn", "tags": "1111100110011010000000000111011101111111110010011001101101101011000000012121111111212112121212121221222211211111112122222122211122122111222212221111111111111111111111", "positions_angstrom": [[1.263, 9.368, 11.257], [7.412, 2.715, 16.287], [8.023, 9.66, 12.942], [5.22, 3.662, 10.433], [4.191, 0.177, 10.332], [8.188, 0.898, 6.741], [1.486, 5.811, 5.092], [3.976, 0.012, 11.925], [8.668, 1.199, 11.266], [5.612, 6.841, 7.088], [10.018, 4.666, 8.351], [8.033, 3.255, 9.863], [0.322, 4.984, 13.274], [2.063, 1.444, 7.712], [8.715, 9.216, 10.357], [3.98, 1.221, 5.763], [5.26, 0.381, 6.334], [0.76, 6.857, 7.407], [5.217, 0.581, 7.934], [10.128, 4.132, 5.845], [8.543, 2.496, 7.067], [6.962, 6.324, 7.887], [1.515, 7.2, 6.001], [6.756, 0.891, 5.929], [4.861, 9.972, 9.043], [3.057, 5.226, 10.535], [9.359, 2.378, 10.386], [2.93, 2.018, 13.905], [9.312, 0.175, 5.766], [2.235, 9.333, 16.508], [4.154, 4.311, 9.628], [3.849, 6.534, 11.07], [3.102, 7.544, 6.215], [1.094, 7.787, 11.22], [3.87, 1.441, 12.667], [2.651, 9.588, 12.117], [6.243, 9.366, 9.64], [0.976, 3.786, 12.384], [1.475, 10.281, 9.908], [10.298, 1.683, 9.206], [6.64, 5.512, 9.242], [7.21, 2.632, 14.667], [1.259, 4.335, 5.805], [4.125, 8.691, 8.349], [1.818, 5.635, 9.564], [7.865, 5.227, 7.021], [2.407, 1.551, 6.081], [7.167, 4.784, 11.729], [6.869, 5.264, 13.246], [0.943, 5.465, 8.228], [9.067, 4.085, 7.1], [7.736, 9.164, 9.064], [6.404, 3.961, 14.133], [0.387, 9.993, 7.631], [8.927, 10.154, 11.7], [8.441, 6.402, 16.445], [1.448, 0.438, 5.386], [0.003, 10.003, 12.086], [2.495, 6.149, 16.602], [7.754, 7.709, 8.32], [10.386, 3.284, 11.273], [8.077, 10.421, 8.086], [6.787, 4.276, 10.262], [1.573, 0.184, 15.844], [0.643, 8.482, 5.448], [5.111, 9.277, 6.009], [0.287, 9.986, 6.008], [4.492, 8.036, 6.893], [2.027, 2.975, 5.348], [0.948, 0.635, 8.632], [1.867, 4.512, 7.308], [2.35, 4.364, 11.707], [8.46, 9.651, 22.37], [8.755, 2.487, 14.202], [4.58, 9.644, 23.856], [5.884, 2.653, 19.906], [9.872, 1.077, 19.764], [8.893, 1.157, 17.982], [6.312, 1.319, 14.337], [9.928, 7.775, 19.683], [5.868, 5.947, 19.547], [5.129, 7.865, 19.776], [0.626, 0.889, 23.467], [7.568, 9.686, 18.228], [7.345, 0.902, 22.087], [5.122, 9.023, 15.31], [0.423, 2.941, 19.378], [5.877, 0.897, 23.48], [6.592, 9.92, 14.359], [3.217, 6.135, 22.376], [3.634, 0.888, 18.293], [1.771, 9.637, 23.894], [10.494, 10.404, 15.505], [4.58, 6.138, 23.857], [3.693, 9.585, 20.305], [1.772, 6.134, 23.894], [7.722, 9.646, 16.038], [7.025, 6.15, 23.908], [1.775, 2.636, 23.893], [8.705, 6.268, 20.288], [4.63, 4.394, 21.892], [0.628, 7.887, 23.471], [4.626, 0.892, 21.895], [0.627, 4.387, 23.47], [2.159, 2.278, 18.588], [3.608, 3.092, 14.881], [4.583, 2.646, 23.849], [8.529, 2.623, 20.218], [7.181, 2.638, 18.272], [6.816, 5.948, 17.556], [6.637, 7.891, 18.171], [4.977, 0.772, 19.788], [10.397, 3.922, 16.272], [9.568, 4.455, 19.724], [9.873, 0.901, 21.883], [3.349, 2.6, 20.271], [9.877, 7.896, 21.887], [4.63, 7.886, 21.898], [9.83, 9.65, 23.841], [5.876, 4.397, 23.482], [8.463, 6.15, 22.376], [8.136, 4.469, 18.356], [7.348, 7.898, 22.09], [7.026, 2.648, 23.902], [7.022, 9.648, 23.899], [8.892, 9.698, 20.11], [4.658, 4.277, 19.688], [6.204, 9.587, 19.93], [2.099, 0.887, 22.079], [9.831, 6.145, 23.849], [1.175, 0.508, 19.331], [8.461, 2.651, 22.371], [3.216, 9.638, 22.377], [0.327, 5.81, 18.973], [3.801, 7.784, 15.991], [1.356, 7.997, 19.296], [9.874, 4.399, 21.886], [2.103, 7.886, 22.086], [7.347, 4.404, 22.091], [2.099, 4.386, 22.081], [9.389, 8.591, 17.946], [9.833, 2.647, 23.843], [5.878, 7.894, 23.485], [3.215, 2.638, 22.372], [1.395, 1.526, 16.798], [10.4, 7.2, 14.607], [2.544, 0.618, 14.648], [3.974, 4.512, 16.248], [1.505, 2.564, 13.31], [3.135, 7.295, 14.2], [5.61, 4.059, 17.758], [6.316, 0.788, 18.151], [8.285, 5.739, 13.821], [3.384, 6.037, 20.204], [5.217, 6.22, 16.274], [3.033, 4.166, 18.245], [5.092, 9.45, 12.587], [10.001, 6.886, 12.352], [5.852, 6.513, 13.264], [4.274, 7.538, 12.677], [3.834, 7.866, 18.203], [9.462, 8.49, 15.857], [2.484, 9.573, 18.6], [9.728, 1.968, 16.002], [9.708, 5.348, 15.155], [2.227, 6.256, 18.563]]}, "structure_after_r2SCAN": {"cell_angstrom": [10.5, 10.5, 29.0], "elements": "Si O O O O Si O Si O O O O O O O O Si O O O O Si Si O Si Si Si Si O O O O O O O O O Si O O O Si Si O O O Si O Si Si Si Si O O Si O O O O O O O Si Si O O Si Si O Si O O Hf O O O Hf O O Hf O Hf Hf Hf O O O Hf Hf Hf O O O O O O O O O O O Hf O Hf Hf O O O Hf Hf O Hf O Hf O O O O O Hf Hf O O O O O Hf O O O O Hf Hf O Hf O O O O O O O Hf Hf O O O In O O O O O O O O O Sn O Sn O In In In Sn Sn", "tags": "1111100110011010000000000111011101111111110010011001101101101011000000012121111111212112121212121221222211211111112122222122211122122111222212221111111111111111111111", "positions_angstrom": [[1.227, 9.347, 11.227], [7.39, 2.688, 16.123], [7.999, 9.668, 12.896], [5.18, 3.538, 10.232], [4.142, 0.183, 10.283], [8.188, 0.898, 6.741], [1.486, 5.811, 5.092], [3.924, -0.01, 11.862], [8.657, 1.19, 11.21], [5.612, 6.841, 7.088], [10.018, 4.666, 8.351], [8.0, 3.222, 9.782], [0.335, 4.992, 13.157], [2.063, 1.444, 7.712], [8.727, 9.208, 10.336], [3.98, 1.221, 5.763], [5.26, 0.381, 6.334], [0.76, 6.857, 7.407], [5.217, 0.581, 7.934], [10.128, 4.132, 5.845], [8.543, 2.496, 7.067], [6.962, 6.324, 7.887], [1.515, 7.2, 6.001], [6.756, 0.891, 5.929], [4.861, 9.972, 9.043], [3.057, 5.155, 10.478], [9.329, 2.37, 10.322], [2.84, 1.98, 13.791], [9.312, 0.175, 5.766], [2.11, 9.289, 16.325], [4.118, 4.267, 9.512], [3.877, 6.445, 11.004], [3.102, 7.544, 6.215], [1.03, 7.776, 11.142], [3.791, 1.43, 12.561], [2.639, 9.51, 12.066], [6.244, 9.377, 9.65], [0.952, 3.762, 12.291], [1.466, 10.29, 9.909], [10.287, 1.679, 9.163], [6.613, 5.506, 9.227], [7.094, 2.609, 14.52], [1.259, 4.335, 5.805], [4.125, 8.691, 8.349], [1.799, 5.622, 9.568], [7.865, 5.227, 7.021], [2.407, 1.551, 6.081], [7.029, 4.662, 11.668], [6.807, 5.224, 13.159], [0.943, 5.465, 8.228], [9.067, 4.085, 7.1], [7.732, 9.164, 9.056], [6.274, 3.971, 14.082], [0.387, 9.993, 7.631], [8.924, 10.16, 11.667], [8.389, 6.408, 16.267], [1.448, 0.438, 5.386], [-0.007, 10.0, 12.076], [2.392, 6.134, 16.407], [7.754, 7.709, 8.32], [10.34, 3.306, 11.19], [8.077, 10.421, 8.086], [6.729, 4.21, 10.171], [1.456, 0.141, 15.658], [0.643, 8.482, 5.448], [5.111, 9.277, 6.009], [0.287, 9.986, 6.008], [4.492, 8.036, 6.893], [2.027, 2.975, 5.348], [0.948, 0.635, 8.632], [1.867, 4.512, 7.308], [2.368, 4.259, 11.635], [8.399, 9.637, 22.158], [8.602, 2.398, 13.978], [4.518, 9.63, 23.644], [5.816, 2.649, 19.725], [9.814, 1.064, 19.562], [8.813, 1.113, 17.803], [6.145, 1.32, 14.238], [9.856, 7.767, 19.476], [5.79, 5.933, 19.357], [5.07, 7.864, 19.573], [0.564, 0.875, 23.255], [7.497, 9.694, 18.052], [7.284, 0.888, 21.875], [5.04, 8.989, 15.158], [0.353, 2.918, 19.18], [5.815, 0.883, 23.268], [6.492, 9.934, 14.223], [3.156, 6.121, 22.164], [3.55, 0.874, 18.074], [1.709, 9.623, 23.682], [10.386, 10.384, 15.289], [4.518, 6.124, 23.646], [3.619, 9.569, 20.094], [1.71, 6.12, 23.683], [7.623, 9.659, 15.891], [6.963, 6.136, 23.696], [1.713, 2.621, 23.682], [8.638, 6.255, 20.074], [4.568, 4.38, 21.681], [0.566, 7.873, 23.259], [4.564, 0.878, 21.683], [0.565, 4.373, 23.258], [2.08, 2.275, 18.361], [3.505, 3.046, 14.773], [4.521, 2.632, 23.638], [8.462, 2.61, 20.01], [7.119, 2.625, 18.104], [6.76, 5.95, 17.372], [6.583, 7.878, 18.005], [4.889, 0.779, 19.574], [10.308, 3.872, 16.067], [9.505, 4.442, 19.514], [9.811, 0.887, 21.671], [3.277, 2.577, 20.053], [9.815, 7.882, 21.676], [4.568, 7.872, 21.686], [9.768, 9.636, 23.629], [5.815, 4.383, 23.27], [8.401, 6.136, 22.164], [8.066, 4.459, 18.164], [7.286, 7.884, 21.878], [6.964, 2.634, 23.69], [6.961, 9.634, 23.688], [8.822, 9.681, 19.92], [4.588, 4.263, 19.483], [6.125, 9.596, 19.741], [2.037, 0.873, 21.867], [9.77, 6.131, 23.637], [1.123, 0.508, 19.16], [8.399, 2.637, 22.16], [3.154, 9.624, 22.165], [0.261, 5.794, 18.768], [3.696, 7.776, 15.819], [1.279, 7.978, 19.099], [9.813, 4.385, 21.675], [2.042, 7.871, 21.874], [7.286, 4.39, 21.88], [2.038, 4.372, 21.869], [9.322, 8.598, 17.746], [9.772, 2.633, 23.631], [5.817, 7.88, 23.273], [3.154, 2.624, 22.16], [1.281, 1.482, 16.609], [10.33, 7.214, 14.406], [2.473, 0.56, 14.498], [3.925, 4.516, 16.054], [1.401, 2.512, 13.22], [3.089, 7.207, 14.032], [5.549, 4.037, 17.564], [6.228, 0.792, 17.96], [8.259, 5.613, 13.683], [3.3, 6.014, 20.001], [5.14, 6.227, 16.125], [2.962, 4.162, 18.042], [5.069, 9.438, 12.487], [9.948, 6.82, 12.157], [5.875, 6.542, 13.166], [4.276, 7.517, 12.564], [3.757, 7.853, 18.014], [9.346, 8.483, 15.646], [2.396, 9.565, 18.407], [9.62, 1.932, 15.766], [9.704, 5.363, 14.996], [2.157, 6.243, 18.362]]}, "run_times": ["melt and quench of 2 cells with the learned potential PET-MAD, 64 runs (166 atoms): 2,500 to 6,075 s each on 4 vCPUs (AMD EPYC, Intel Xeon).", "r²SCAN relaxation, 127 runs (166 atoms): 131 to 1,155 s each on 16 vCPUs (AMD EPYC, Intel Xeon).", "HSE06 single point, 4 runs (166 atoms): 437 to 1,219 s each on 16 vCPUs (AMD EPYC, Intel Xeon)."]}